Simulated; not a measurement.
{"formula": "Cs5PtSb2", "space_group": "R-3m", "property": "Bader charges", "method": {"name": "r²SCAN+rVV10, with Bader's analysis of the density", "program": "our DFT code", "known_error": "In our tests on over 100 crystals, our DFT code's and VASP's mean charges of an element differed by 0.01 e in the median, and by about 0.3 e at most, in perchlorates, where our DFT code's match a calculation with all the electrons."}, "notes": ["Sites are numbered by element in the order of the structure's list, and are given only where an element's atoms differ by 0.05 e or more.", "A Bader charge is not an oxidation state: in a salt it's usually smaller, and in an alloy it also counts how the atoms share the space.", "Our own script averages the atoms' charges, and gives any maximum of the density on a bond between two like atoms of a non-metal or metalloid to those atoms.", "Electrons between the atoms, as in an electride, count as an atom's unless the density has a maximum there.", "The values leave out spin–orbit coupling.", "The remaining notes are on the crystal's structure and ground state.", "r²SCAN+rVV10 can give a metal moments that are too large, or that the real one lacks, and can choose the wrong order."], "caution": "The crystal's structure or ground state is in some doubt; see the notes after the results.", "values": {"mean_charges_e": {"Cs": 0.66, "Pt": -1.05, "Sb": -1.13}, "charges_of_unlike_sites_e": {"Cs1": 0.66, "Cs2": 0.7, "Cs3": 0.63}, "mean_basin_volumes_Å3": {"Cs": 39.6, "Pt": 36.6, "Sb": 53.6}}, "structure": {"cell": {"a": 6.338, "c": 29.467}, "sites": [["Cs", "3a", 0, 0, 0], ["Cs", "6c", 0, 0, 0.1429], ["Cs", "6c", 0, 0, 0.2807], ["Pt", "3b", 0, 0, 0.5], ["Sb", "6c", 0, 0, 0.4124]], "relaxed_in": "r²SCAN+rVV10", "starting_structure": "a calculated one from the Open Quantum Materials Database"}, "ground_state": {"method": "r²SCAN+rVV10", "program": "our DFT code", "energy_above_hull_meV_per_atom": 15, "magnetic_order": "ferromagnetic", "kind_of_order_is_decided_in_this_method": false}, "notes_on_the_results": {"notes": ["The remaining notes are on the crystal's structure and ground state.", "The magnetic order is undecided, since the lowest states are too close to rank with confidence.", "Spin–orbit coupling takes the ground state's density of states at the Fermi level from 0.56 to 0.27 per eV per atom. So large a change may come from a sharp peak, and is then unreliable."]}, "run_times": {"this_property": ["Our DFT code, r²SCAN+rVV10 single point with Bader charges (8 atoms, 256 k-points, spin-polarised): 30 s on 16 vCPUs (Intel Xeon)."]}}